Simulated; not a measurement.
{"formula": "Na2LaBiO4", "space_group": "P2/m", "property": "electric field gradients and quadrupole couplings", "method": {"name": "r²SCAN", "program": "dft", "known_error": "In our tests on 74 crystals, 83 quadrupole couplings of various elements lay typically 10% from the measured ones, and within 25% four times in five, though small ones can be far off."}, "notes": ["The gradients are for atoms at rest. Vzz is the tensor's principal value of largest size. A coupling is the size of eQVzz/h, for the isotope's tabulated quadrupole moment Q (Stone, IAEA, INDC(NDS)-0833, 2021, and for Bi arXiv:2503.19488). A site's number counts its element's sites in the structure's order. The gradients are calculated with harder PAW data than usual, which can change the gradients at elements other than Bi by about a tenth.", "Spin–orbit coupling is left out, which can move the gradients at and beside Bi. In our tests it moved some heavy elements' by next to nothing, and Bi's in Bi₂Se₃ by over half.", "The remaining notes are on the crystal's structure and ground state.", "With spin–orbit coupling a gap in r²SCAN is usually too narrow, so it needn't be nearer the real one than the gap without."], "structure": {"cell": {"a": 5.941, "b": 3.596, "c": 6.188, "beta": 110.05}, "sites": [["Na", "1a", 0, 0, 0], ["Na", "1f", 0, 0.5, 0.5], ["La", "1e", 0.5, 0.5, 0], ["Bi", "1g", 0.5, 0, 0.5], ["O", "2m", 0.2767, 0, 0.7576], ["O", "2n", 0.2704, 0.5, 0.2585]], "relaxed_in": "r²SCAN", "starting_structure": "a calculated one from the Alexandria database"}, "values": {"sites": {"Na1": {"Vzz_1e21_V_per_m2": 0.29, "asymmetry": 0.24, "isotope": "23Na", "quadrupole_coupling_size_MHz": 0.729, "highest_NQR_line_MHz": 0.368}, "Na2": {"Vzz_1e21_V_per_m2": 0.28, "asymmetry": 0.79, "isotope": "23Na", "quadrupole_coupling_size_MHz": 0.705, "highest_NQR_line_MHz": 0.387}, "La": {"Vzz_1e21_V_per_m2": 14.0, "asymmetry": 0.18, "isotope": "139La", "quadrupole_coupling_size_MHz": 70.0, "highest_NQR_line_MHz": 14.9}, "Bi": {"Vzz_1e21_V_per_m2": 8.7, "asymmetry": 0.6, "Vzz_axis": "at 82° to its shortest bond (to O)", "isotope": "209Bi", "quadrupole_coupling_size_MHz": 88.8, "highest_NQR_line_MHz": 14.4}, "O1": {"Vzz_1e21_V_per_m2": 4.52, "asymmetry": 0.27, "isotope": "17O", "quadrupole_coupling_size_MHz": 2.8, "highest_NQR_line_MHz": 0.828}, "O2": {"Vzz_1e21_V_per_m2": -4.58, "asymmetry": 0.36, "isotope": "17O", "quadrupole_coupling_size_MHz": 2.84, "highest_NQR_line_MHz": 0.831}}}, "ground_state": {"method": "r²SCAN", "program": "dft", "energy_above_hull_meV_per_atom": 87, "magnetic_order": "none"}, "notes_on_the_results": {"notes": ["By Löwdin's projections, Bi's p orbital along the axis of Vzz holds 0.57 electrons, and the two across it 0.57 each on average. These counts move charge from anions to cations, so they compare only between sites with like neighbours, and to about 0.03 electron. In our tests an imbalance of under 0.2 electron followed the gradient poorly.", "The remaining notes are on the crystal's structure and ground state.", "Without spin–orbit coupling, a wide gap in r²SCAN of an oxide of Bi is typically within about 10% of the measured edge of absorption."]}, "run_times": {"this_property": ["r²SCAN single point with electric field gradients (8 atoms, 320 k-points, 800 eV cutoff): 36 s on 4 vCPUs (Intel Xeon).", "r²SCAN single point (8 atoms, 320 k-points): 26 s on 4 vCPUs (Intel Xeon).", "Together these used 4.1 vCPU-minutes."]}}